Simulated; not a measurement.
{"formula": "BaFeSi4O10", "space_group": "P4/ncc", "property": "the elastic constants, and the bulk, shear and Young's moduli, in a hybrid", "method": {"name": "small strains in a hybrid, starting from the crystal as relaxed in HSEsol", "program": "dft", "run_in": "HSEsol", "as_run": ["The DFT code strained the relaxed crystal in HSEsol. Its stresses aren't corrected for its coarse k-mesh, since we make no such correction for a magnetic insulator."], "by_quantity": ["bulk modulus: HSEsol, Hill's mean"], "in_general": "The crystal is strained slightly along each independent direction, in the hybrid that relaxed it and its own magnetic order. Each cell's atoms are relaxed on a coarse k-mesh, and r²SCAN's change of stress on a fine one corrects for that, except in a magnetic or correlated insulator, or where a strain nearly closes r²SCAN's gap. The moduli are Hill's means at 0 K. The DFT code relaxes the crystal and each strained cell's atoms, and gives the stresses. Our own scripts combine them and fit the constants."}, "notes": ["The DFT code strained the relaxed crystal in HSEsol. Its stresses aren't corrected for its coarse k-mesh, since we make no such correction for a magnetic insulator."], "values": {"bulk_modulus_in_GPa": 93, "shear_modulus_in_GPa": 30, "Young's_modulus_in_GPa": 82}, "structure": {"origin_choice": 2, "cell": {"a": 7.492, "c": 16.108}, "sites": [["Ba", "4b", 0.75, 0.25, 0], ["Fe", "4c", 0.25, 0.25, 0.0916], ["Si", "16g", 0.0157, 0.0672, 0.3457], ["O", "8f", 0.5302, 0.4698, 0.25], ["O", "16g", 0.0027, 0.219, 0.8635], ["O", "16g", 0.0226, 0.1171, 0.0903]], "relaxed_in": "HSEsol", "starting_structure": "a measured one from the Crystallography Open Database"}, "notes_on_the_results": {"notes": ["Elastic constants in GPa (atoms relaxed under strains of about 1%, x along a and y in the plane of a and b): C₁₁ = 177, C₁₂ = 96.5, C₁₃ = 62.0, C₃₃ = 97.4, C₄₄ = 19.2, C₆₆ = 48.4.", "A polycrystal, by Hill's mean: bulk modulus 92.6 GPa, shear modulus 30.2 GPa, Young's modulus 81.6 GPa, Poisson's ratio 0.35."]}, "run_times": {"this_calculation": ["HSEsol relaxation in a fixed cell for the elastic constants (64 atoms, 4 k-points, spin-polarised, 1 step): 6.0 min on 16 vCPUs (AMD EPYC).", "HSEsol relaxation in a fixed cell for the elastic constants, 4 runs (64 atoms, 4 k-points, spin-polarised): from 15 min (7 steps) to 68 min (13 steps) on 32 vCPUs (AMD EPYC), summing to 2.4 h.", "Together these used 79 vCPU-hours."]}}